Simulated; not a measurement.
{"formula": "Rb3Nb2AsSe11", "space_group": "Cc", "property": "the gap in a hybrid whose share of exact exchange follows the crystal's screening", "method": {"name": "a dielectric-dependent hybrid, starting from the crystal as relaxed in r²SCAN+rVV10", "program": "dft", "run_in": "DD-r²SCANH with spin–orbit coupling", "in_general": "DD-r²SCANH is r²SCAN with a share 1/ε∞ of exact exchange at every range. Elements beyond Ni bring spin–orbit coupling, except beside some lanthanides. Zero-point motion, narrowing wide gaps by up to 1 eV, is omitted. Allowing for both, over 39 solids (Riemelmoser et al., 2026, Nat. Commun. 17, 8323) its mean error was 0.1 eV for gaps under 4.5 eV and 0.4 above. HSE06 rivals it only below 2 eV. The DFT code gives the permittivity and the levels, and our own scripts find the band edges among them.", "caveats": ["This hybrid has no fitted number, but its authors chose r²SCAN as its base by agreement with measured band gaps, and this crystal may have been among those compared."]}, "caution": "Some of these results are doubtful; see the notes after them.", "values": {"band_gap_by_DD-r²SCANH_in_eV": 2.22, "excess_of_the_least_direct_gap_over_the_band_gap_by_DD-r²SCANH_in_eV": 0.07, "electronic_permittivity_by_r²SCAN": 6.55}, "structure": {"cell": {"a": 15.099, "b": 13.216, "c": 10.045, "beta": 99.97}, "sites": [["Rb", "4a", 0, 0.0676, 0], ["Rb", "4a", 0.1114, 0.4211, 0.7562], ["Rb", "4a", 0.2482, 0.0783, 0.6703], ["Nb", "4a", 0.1993, 0.2283, 0.2735], ["Nb", "4a", 0.3822, 0.2957, 0.0871], ["As", "4a", 0.4641, 0.1577, 0.8219], ["Se", "4a", 0.0334, 0.168, 0.6738], ["Se", "4a", 0.0882, 0.3101, 0.0775], ["Se", "4a", 0.1176, 0.343, 0.4311], ["Se", "4a", 0.1298, 0.0792, 0.3315], ["Se", "4a", 0.2028, 0.2056, 0.0145], ["Se", "4a", 0.296, 0.4635, 0.0263], ["Se", "4a", 0.3052, 0.4059, 0.2493], ["Se", "4a", 0.3307, 0.2514, 0.4792], ["Se", "4a", 0.3679, 0.1613, 0.2927], ["Se", "4a", 0.3948, 0.3198, 0.8294], ["Se", "4a", 0.3943, 0.1, 0.0102]], "relaxed_in": "r²SCAN+rVV10", "starting_structure": "a measured one from the Crystallography Open Database"}, "notes_on_the_results": {"notes": ["The DFT code calculated the crystal as relaxed in r²SCAN+rVV10, with no atom moved, in the dielectric-dependent hybrid DD-r²SCANH, which here is r²SCAN with 15.3% exact exchange at every range.", "That share is the inverse of the electronic permittivity, which by perturbation theory in r²SCAN is 6.55, the mean of the principal values 5.32, 5.61 and 8.74. One share is a rough description of screening that differs so much by direction.", "Band gap in DD-r²SCANH, with spin–orbit coupling: 2.22 eV, indirect, from a point near k = (0.31, 0.02, 0.27) to a point near k = (0.88, 0.06, −0.54). At their nearest, the two edges' k-points lie 0.29 Å⁻¹ apart. The least direct gap is 2.29 eV, at a point near k = (0.67, 0, 0.42). Without the coupling the band gap is 2.25 eV. The change that the coupling makes was found on a coarser k-mesh. Here k is in the reciprocal axes of the conventional cell."]}, "run_times": {"this_calculation": ["r²SCAN DFPT permittivity and Born charges with their ground state (34 atoms, 18 k-points, further k-points of its own for the field's response): 5.1 min on 16 vCPUs (AMD EPYC).", "r²SCAN-based global hybrid single point with band energies, 2 runs (34 atoms): 4.4 min (4 k-points, bands at 6 k-points) and 5.4 min (8 k-points, bands at 5 k-points) on 32 vCPUs (AMD EPYC).", "r²SCAN+SOC single point with band energies (34 atoms, 9 k-points, with a search for the band edges over many further k-points): 99 s on 16 vCPUs (Intel Xeon).", "r²SCAN-based global hybrid+SOC single point with band energies (34 atoms, 4 k-points, bands at 3 k-points): 33 min on 32 vCPUs (Intel Xeon).", "Together these used 24 vCPU-hours."]}}